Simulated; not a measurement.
{"formula": "GdNiSb", "space_group": "F-43m", "property": "band gap and magnetic moments under pressure", "method": {"name": "r²SCAN, from cells of slightly less and more volume with the shape and atoms relaxed, at 0 K", "program": "dft", "known_error": "In our tests of r²SCAN on nine mostly stiff crystals without moments, the gap's dE/d ln V was on average 1.0 eV from the measured one and its dE/dP 7 meV per GPa, though a soft crystal's error per GPa can be many times that, and those tests say nothing of a magnet's slopes."}, "notes": ["The slopes leave out spin–orbit coupling, which can change them.", "The remaining notes are on the crystal's structure and ground state.", "r²SCAN can choose the wrong magnetic order, or give one to a crystal that really has none."], "caution": "Some of these results are doubtful; see the notes after them.", "structure": {"cell": {"a": 6.374}, "sites": [["Gd", "4a", 0, 0, 0], ["Ni", "4c", 0.25, 0.25, 0.25], ["Sb", "4b", 0.5, 0.5, 0.5]], "relaxed_in": "r²SCAN", "starting_structure": "a calculated one from the Materials Project"}, "values": {"gap_slope_with_pressure_meV_per_GPa": 5.5, "gap_slope_with_log_volume_eV": -0.53, "least_direct_gap_slope_with_log_volume_eV": -0.38, "log_moment_slope_with_log_volume": 0.06, "hydrostatic_bulk_modulus_GPa": 95.3}, "ground_state": {"method": "r²SCAN", "program": "dft", "energy_above_hull_meV_per_atom": 0, "band_gap_eV": 0.45, "band_gap_with_spin_orbit_eV": 0.42, "magnetic_order": "antiferromagnetic"}, "notes_on_the_results": {"notes": ["With 2% less and more volume (steps of 0.02 in ln V), and the shape and atoms relaxed, in the same magnetic order, the pressure changes by +1.99 and −1.82 GPa, which is a bulk modulus of 95.3 GPa.", "The r²SCAN gap changes by +11 meV when squeezed and by −10 meV when stretched, so dE/d ln V is −0.53 eV and dE/dP is 5.5 meV per GPa.", "The least direct gap changes by +7 meV when squeezed and by −8 meV when stretched, so its dE/d ln V is −0.38 eV and its dE/dP is 3.9 meV per GPa.", "The integral of the spin density's size, which is 2.46 μB per atom, changes by −0.12% when squeezed and by +0.12% when stretched, so d ln m/d ln V is 0.06.", "A slope of under 1 eV in the volume is within the method's error, so even its sign is unsure.", "The remaining notes are on the crystal's structure and ground state.", "Learned potentials relaxed some other structures of this formula and put them higher, and DFT didn't calculate them, so one may still be lower.", "Without spin–orbit coupling, a narrow gap in r²SCAN of a compound of Sb, Te, Hg or Tl can be too wide as well as too narrow."]}, "run_times": {"this_property": ["r²SCAN relaxation in a fixed cell, 5 runs (6 atoms, 256 k-points, spin-polarised): from 13 s (1 step) to 20 s (4 steps) on 16 vCPUs (AMD EPYC), summing to 82 s.", "r²SCAN single point with band energies, 3 runs (6 atoms, 256 k-points, bands at 39 k-points, spin-polarised): 21 to 39 s each on 4 vCPUs (AMD EPYC), summing to 82 s.", "Together these used 27 vCPU-minutes."]}}